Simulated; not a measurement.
{"material": "amorphous Y₀.₇Pr₀.₃O₁.₅ on monolayer MoS₂", "family": "amorphous insulators on monolayer channels", "design": {"channel": "MoS2", "host": "Y", "guest": "Pr", "share": 0.3, "nitrogen": 0}, "what": "one periodic stack of amorphous Y₀.₇Pr₀.₃O₁.₅ and monolayer MoS₂, with two interfaces", "formula": "Mo12Pr12Y28H8O64S24", "method": "A stack is periodic, with one perfect trigonal prismatic sheet of 12 formula units between the two faces of a film of the insulator. The film was melted and quenched alone by the learned potential PET-MAD, with every mass set to 25 u, and four hydrogens on each face, which extra anions balance (two H₂O in an oxide). Restraints kept it within 21 Å, the anions apart, and each hydrogen on an anion near its face. That potential, with D3's dispersion, laid the sheet on the film and set the stack's height. Then r²SCAN+rVV10 relaxed its atoms for up to about eight steps at Γ, and r²SCAN at one other k-point lined up the sheet and the film's middle by the potentials at their atoms. The insulator's edges are medians over 6 cells of the glass alone, which PET-MAD quenched and r²SCAN relaxed. They are from PBE0 with 1/ε∞ of exact exchange, in one snapshot of PET-MAD's zero-point and 300 K vibrations. The sheet is cut from the 2H crystal, as r²SCAN+rVV10 relaxes that. Its edges are the free sheet's in HSE06, each moved as spin–orbit coupling moves r²SCAN's. The code is our DFT code, but for the crystal, the spin–orbit shifts and the glass's ε∞, which are VASP's.", "check_against_measurements": {"summary": "This method failed its check, against 20 barriers for holes by photoemission on MoS₂ and WS₂ of one or more layers. A change of insulator was 1.31 eV off (root mean square), where 0.5 was allowed and predicting no change gives 1.28. The values were 1.0 eV off, and the worst, one each of TiO₂ and ZnO, 2.5 eV. Three changes of channel on silica were 0.95 eV off, against 0.57. Six conduction edges by internal photoemission were from 0.4 eV too low to 1.4 eV too high. These figures are from before hydrogen was tethered to the anions in the melt. The channel's gap, which the barrier for electrons subtracts, is unchecked, as are the density, the permittivity and the bonds.", "properties": {}}, "known_limit": "Where our DFT code holds a lanthanide's 4f shell in the core, it uses pslibrary's PAW files with an added f projector. That projector was set by agreement with VASP, so a repeat in VASP isn't wholly independent.", "caveats": ["The barriers rest on the dipoles of the film's faces, which the potential and the assumed amount of hydrogen set, and the standard errors leave that out. The potential feels no long-range field, and nothing keeps a film unpolarised. So a stack's barriers are for the film's middle, between faces whose own can differ by 2 eV. An insulator that is grown on a sheet may meet it quite differently, and its screening of the sheet's gap isn't included.", "A stack has a gap if r²SCAN gives it over 0.3 eV at its one k-point. The others are averaged in, and the mean is unsound if they are the majority.", "The learned potential treated Pr as La. DFT has Pr with its 4f shell in the core, so the edges leave out any 4f levels.", "By our own rule, a cell is partly crystallised if its cations' strongest Bragg peak is over half a perfect crystal's. Glassy ones have 0.15 to 0.4 of it, and some lie between.", "The hybrid's gaps of these glasses can miss those of real films by about 2 eV either way. Silica's is 9.9 eV against a measured 8.9 (Afanas'ev and Stesmans, 2000).", "The quick quench leaves defects in some films, such as molecules of water, or silicon with under four anions."], "caution": "Some of these results are doubtful; see the notes after them.", "this_stack": {"electron_barrier_ev": 2.528, "hole_barrier_ev": 0.83, "r2scan_gap_at_one_k_point_ev": 1.704}, "mean_of_all_stacks": {"electron_barrier_ev": 3.419, "hole_barrier_ev": -0.062, "percent_with_a_gap": 100.0}, "partly_crystallised": false, "strongest_bragg_peak_of_the_cations": 0.372, "closest_pair_across_without_hydrogen": {"atoms": "S–O", "angstrom": 2.93}, "hydrogens_on_no_anion": 0, "oxygens_with_two_or_more_hydrogens": 0, "quench_ps": 14.4, "structure_from_learned_potential": {"lattice_angstrom": [[11.0, 0.0, 0.0], [-5.5, 9.526, 0.0], [0.0, 0.0, 25.68]], "sites_fractional": [["Mo", 0.1363, 0.6495, 0.0609], ["S", 0.8053, 0.3172, 0.9993], ["S", 0.8037, 0.3166, 0.1203], ["Mo", 0.3036, 0.9838, 0.06], ["S", 0.9716, 0.6504, 0.0], ["S", 0.9696, 0.6497, 0.121], ["Mo", 0.1379, 0.1501, 0.0601], ["S", 0.8061, 0.8175, 0.9993], ["S", 0.8039, 0.8162, 0.1205], ["Mo", 0.3061, 0.4826, 0.06], ["S", 0.9718, 0.1498, 0.9995], ["S", 0.9714, 0.1497, 0.1209], ["Mo", 0.4715, 0.8162, 0.0596], ["S", 0.1371, 0.4821, 0.0013], ["S", 0.1376, 0.4826, 0.12], ["Mo", 0.4713, 0.3165, 0.0592], ["S", 0.1361, 0.9828, 0.9999], ["S", 0.1377, 0.9837, 0.1209], ["Mo", 0.6389, 0.6506, 0.0593], ["S", 0.3042, 0.3159, 0.9991], ["S", 0.3061, 0.3164, 0.1203], ["Mo", 0.806, 0.9835, 0.06], ["S", 0.4717, 0.6501, 0.999], ["S", 0.4728, 0.6506, 0.1202], ["Mo", 0.6378, 0.15, 0.0596], ["S", 0.301, 0.8146, 0.0004], ["S", 0.3053, 0.8177, 0.1205], ["Mo", 0.8044, 0.4833, 0.0599], ["S", 0.4708, 0.1493, 0.9989], ["S", 0.4717, 0.1511, 0.12], ["Mo", 0.9706, 0.8168, 0.0604], ["S", 0.6389, 0.4837, 0.9987], ["S", 0.6376, 0.4836, 0.1197], ["Mo", 0.97, 0.3144, 0.0603], ["S", 0.6393, 0.9832, 0.9996], ["S", 0.6382, 0.9838, 0.1202], ["O", 0.5416, 0.3744, 0.5661], ["O", 0.2402, 0.0506, 0.5486], ["Y", 0.6069, 0.7749, 0.7151], ["O", 0.4998, 0.9454, 0.3496], ["O", 0.6458, 0.3386, 0.7258], ["O", 0.5437, 0.3451, 0.4442], ["Y", 0.0188, 0.6357, 0.4546], ["Y", 0.2021, 0.3632, 0.6982], ["O", 0.146, 0.802, 0.6452], ["O", 0.5036, 0.5986, 0.7657], ["O", 0.4259, 0.624, 0.337], ["Y", 0.1103, 0.1645, 0.5472], ["Pr", 0.58, 0.0462, 0.6688], ["O", 0.9179, 0.5702, 0.5351], ["Y", 0.8982, 0.0639, 0.6737], ["Pr", 0.5441, 0.1791, 0.3904], ["O", 0.2625, 0.0094, 0.8851], ["O", 0.9619, 0.6603, 0.7387], ["O", 0.2225, 0.3855, 0.4039], ["O", 0.7398, 0.1423, 0.4097], ["O", 0.8222, 0.6009, 0.4265], ["Pr", 0.8973, 0.4114, 0.7276], ["O", 0.33, 0.78, 0.8043], ["O", 0.453, 0.9403, 0.5814], ["O", 0.1046, 0.156, 0.637], ["Y", 0.2399, 0.9797, 0.4577], ["O", 0.9654, 0.6565, 0.8732], ["Y", 0.3346, 0.734, 0.3704], ["O", 0.6728, 0.9984, 0.7562], ["O", 0.4148, 0.8071, 0.6904], ["Y", 0.4599, 0.836, 0.5075], ["Y", 0.8211, 0.1606, 0.4882], ["Y", 0.2715, 0.0976, 0.6559], ["Y", 0.9174, 0.3436, 0.3658], ["Pr", 0.8001, 0.4319, 0.8725], ["Y", 0.6078, 0.3985, 0.6501], ["O", 0.1794, 0.166, 0.3036], ["O", 0.2077, 0.4169, 0.2344], ["Pr", 0.4722, 0.522, 0.4203], ["Y", 0.2044, 0.7823, 0.7359], ["Y", 0.197, 0.7807, 0.8753], ["O", 0.1952, 0.5709, 0.885], ["O", 0.6908, 0.9194, 0.6426], ["O", 0.4608, 0.6897, 0.5693], ["Pr", 0.716, 0.9617, 0.3517], ["O", 0.2701, 0.1012, 0.3912], ["Y", 0.6944, 0.7904, 0.5784], ["Y", 0.1801, 0.4698, 0.4868], ["O", 0.8422, 0.8558, 0.7207], ["Pr", 0.297, 0.5529, 0.8065], ["O", 0.4648, 0.2107, 0.8226], ["O", 0.9568, 0.927, 0.3739], ["O", 0.6997, 0.9347, 0.5098], ["Y", 0.221, 0.0877, 0.8083], ["Y", 0.697, 0.47, 0.5038], ["O", 0.8841, 0.3482, 0.812], ["Y", 0.0956, 0.1571, 0.3906], ["O", 0.6441, 0.6276, 0.6454], ["O", 0.2936, 0.0269, 0.7296], ["O", 0.1606, 0.534, 0.7352], ["Y", 0.4104, 0.4761, 0.5887], ["O", 0.996, 0.0954, 0.4707], ["O", 0.737, 0.3581, 0.3439], ["O", 0.4838, 0.1676, 0.6335], ["O", 0.8243, 0.2255, 0.6504], ["O", 0.936, 0.1704, 0.3401], ["Pr", 0.7465, 0.5725, 0.341], ["O", 0.4634, 0.3961, 0.3345], ["O", 0.9439, 0.6984, 0.3016], ["Y", 0.8967, 0.3852, 0.5868], ["Pr", 0.5084, 0.0297, 0.8193], ["O", 0.4407, 0.9031, 0.8983], ["Pr", 0.1116, 0.9025, 0.3275], ["Y", 0.9117, 0.7571, 0.8076], ["O", 0.139, 0.8569, 0.805], ["O", 0.6547, 0.6434, 0.5077], ["O", 0.2826, 0.3641, 0.5211], ["O", 0.1793, 0.7999, 0.4002], ["O", 0.9199, 0.8536, 0.5962], ["O", 0.6691, 0.7466, 0.3908], ["O", 0.9899, 0.224, 0.7321], ["Y", 0.2705, 0.4251, 0.3098], ["Y", 0.8874, 0.7205, 0.6695], ["Y", 0.4842, 0.1449, 0.5488], ["O", 0.8426, 0.5055, 0.6435], ["Pr", 0.8813, 0.1229, 0.8103], ["Pr", 0.832, 0.8304, 0.4562], ["O", 0.716, 0.1356, 0.875], ["O", 0.0344, 0.8327, 0.4847], ["O", 0.2054, 0.6932, 0.5281], ["Y", 0.524, 0.3988, 0.7774], ["O", 0.2337, 0.4908, 0.6266], ["O", 0.7199, 0.2632, 0.5331], ["O", 0.4502, 0.021, 0.4725], ["O", 0.0039, 0.2962, 0.5405], ["O", 0.9877, 0.9949, 0.8241], ["O", 0.7133, 0.5364, 0.8219], ["O", 0.1259, 0.5341, 0.3309], ["O", 0.3654, 0.6638, 0.4472], ["O", 0.3816, 0.3426, 0.6653], ["Y", 0.0709, 0.7939, 0.5643], ["O", 0.9858, 0.4201, 0.4446], ["O", 0.2754, 0.3152, 0.7788], ["Y", 0.3057, 0.7174, 0.6174], ["H", 0.406, 0.2948, 0.3339], ["H", 0.1212, 0.1659, 0.2753], ["H", 0.1007, 0.5588, 0.2982], ["H", 0.1871, 0.4226, 0.1988], ["H", 0.3257, 0.0722, 0.911], ["H", 0.4743, 0.842, 0.9096], ["H", 0.1683, 0.5188, 0.9172], ["H", 0.6776, 0.081, 0.9063]]}, "structure_after_r2scan": {"lattice_angstrom": [[11.0, 0.0, 0.0], [-5.5, 9.526, 0.0], [0.0, 0.0, 25.68]], "sites_fractional": [["Mo", 0.0824, 0.6089, 0.0606], ["S", 0.7489, 0.2751, 0.0002], ["S", 0.7492, 0.2747, 0.1221], ["Mo", 0.2484, 0.9425, 0.0614], ["S", 0.9151, 0.608, 0.0001], ["S", 0.9165, 0.6083, 0.1221], ["Mo", 0.0825, 0.1084, 0.0613], ["S", 0.7498, 0.7753, 0.0002], ["S", 0.749, 0.7749, 0.1221], ["Mo", 0.2501, 0.4416, 0.0609], ["S", 0.916, 0.1079, 0.0002], ["S", 0.9159, 0.1085, 0.1221], ["Mo", 0.4158, 0.7751, 0.0605], ["S", 0.0819, 0.4403, 0.0005], ["S", 0.0826, 0.4421, 0.1211], ["Mo", 0.4161, 0.2755, 0.0614], ["S", 0.0809, 0.9413, 0.0006], ["S", 0.0821, 0.9419, 0.1225], ["Mo", 0.5827, 0.6089, 0.061], ["S", 0.2495, 0.274, 0.0001], ["S", 0.2494, 0.2755, 0.122], ["Mo", 0.7494, 0.9416, 0.0612], ["S", 0.4165, 0.6084, 0.9998], ["S", 0.4157, 0.6088, 0.1217], ["Mo", 0.5825, 0.1081, 0.0612], ["S", 0.2486, 0.7773, 0.0], ["S", 0.2492, 0.775, 0.1215], ["Mo", 0.7495, 0.4418, 0.0614], ["S", 0.4163, 0.1094, 0.0014], ["S", 0.416, 0.1086, 0.1223], ["Mo", 0.9158, 0.7749, 0.0614], ["S", 0.5831, 0.442, 0.0004], ["S", 0.5829, 0.4426, 0.1221], ["Mo", 0.9153, 0.2742, 0.0611], ["S", 0.5837, 0.9419, 0.0003], ["S", 0.582, 0.9408, 0.1218], ["O", 0.5739, 0.3858, 0.5709], ["O", 0.2628, 0.0657, 0.5456], ["Y", 0.613, 0.7658, 0.711], ["O", 0.5207, 0.9589, 0.3538], ["O", 0.6715, 0.3413, 0.7366], ["O", 0.5565, 0.3463, 0.4503], ["Y", 0.0393, 0.6472, 0.4533], ["Y", 0.2487, 0.3914, 0.6999], ["O", 0.1599, 0.8153, 0.6467], ["O", 0.4526, 0.5705, 0.7497], ["O", 0.4458, 0.6553, 0.3248], ["Y", 0.149, 0.1922, 0.5487], ["Pr", 0.5905, 0.0442, 0.6664], ["O", 0.9424, 0.5818, 0.5356], ["Y", 0.9227, 0.0819, 0.6744], ["Pr", 0.5667, 0.1835, 0.3933], ["O", 0.243, 0.0215, 0.9038], ["O", 0.9821, 0.6731, 0.7392], ["O", 0.2448, 0.3998, 0.3974], ["O", 0.7628, 0.149, 0.4116], ["O", 0.8382, 0.6096, 0.4305], ["Pr", 0.9224, 0.4184, 0.721], ["O", 0.3303, 0.7857, 0.8041], ["O", 0.4619, 0.9457, 0.5809], ["O", 0.1335, 0.1638, 0.6383], ["Y", 0.2585, 0.9976, 0.457], ["O", 0.9798, 0.686, 0.8665], ["Y", 0.3552, 0.7456, 0.3708], ["O", 0.6929, 0.0236, 0.7522], ["O", 0.4405, 0.8048, 0.6866], ["Y", 0.4823, 0.85, 0.5068], ["Y", 0.8531, 0.1736, 0.4879], ["Y", 0.2974, 0.0988, 0.6625], ["Y", 0.9364, 0.3501, 0.3657], ["Pr", 0.8187, 0.4604, 0.8516], ["Y", 0.6222, 0.3983, 0.658], ["O", 0.1965, 0.1684, 0.303], ["O", 0.2103, 0.3958, 0.2339], ["Pr", 0.486, 0.5193, 0.4268], ["Y", 0.2198, 0.7883, 0.7327], ["Y", 0.2077, 0.8091, 0.8709], ["O", 0.2268, 0.6153, 0.8913], ["O", 0.7164, 0.9278, 0.6434], ["O", 0.4913, 0.7147, 0.5685], ["Pr", 0.7318, 0.9637, 0.3537], ["O", 0.2967, 0.1175, 0.3895], ["Y", 0.7242, 0.8129, 0.5783], ["Y", 0.2, 0.4891, 0.4884], ["O", 0.8584, 0.8586, 0.7208], ["Pr", 0.2531, 0.5388, 0.8055], ["O", 0.4485, 0.2175, 0.8245], ["O", 0.9742, 0.9354, 0.3775], ["O", 0.727, 0.9445, 0.5079], ["Y", 0.2126, 0.1179, 0.8318], ["Y", 0.7216, 0.4775, 0.505], ["O", 0.9718, 0.4059, 0.8108], ["Y", 0.1171, 0.1694, 0.3886], ["O", 0.6572, 0.6308, 0.6455], ["O", 0.3745, 0.0194, 0.7218], ["O", 0.1751, 0.5565, 0.7209], ["Y", 0.4665, 0.5089, 0.5762], ["O", 0.028, 0.1104, 0.4724], ["O", 0.7559, 0.3692, 0.3485], ["O", 0.5032, 0.1792, 0.6324], ["O", 0.8422, 0.2334, 0.649], ["O", 0.9496, 0.1723, 0.3401], ["Pr", 0.7652, 0.585, 0.3447], ["O", 0.4932, 0.4232, 0.338], ["O", 0.967, 0.7027, 0.3035], ["Y", 0.9089, 0.3916, 0.5854], ["Pr", 0.5051, 0.0535, 0.8003], ["O", 0.4448, 0.9717, 0.8942], ["Pr", 0.1323, 0.915, 0.3286], ["Y", 0.9264, 0.7888, 0.8004], ["O", 0.168, 0.9121, 0.8004], ["O", 0.6564, 0.6379, 0.511], ["O", 0.3191, 0.389, 0.5126], ["O", 0.2001, 0.8144, 0.3992], ["O", 0.9382, 0.8524, 0.5935], ["O", 0.6836, 0.7428, 0.392], ["O", 0.0188, 0.2483, 0.7299], ["Y", 0.2992, 0.4487, 0.3088], ["Y", 0.9062, 0.7251, 0.6678], ["Y", 0.5031, 0.1559, 0.5482], ["O", 0.8554, 0.5066, 0.6454], ["Pr", 0.8895, 0.1497, 0.8067], ["Pr", 0.8518, 0.8371, 0.4579], ["O", 0.7242, 0.189, 0.859], ["O", 0.0565, 0.8409, 0.4842], ["O", 0.2262, 0.6939, 0.5286], ["Y", 0.5103, 0.4013, 0.7766], ["O", 0.2909, 0.492, 0.6233], ["O", 0.7414, 0.2697, 0.5308], ["O", 0.4659, 0.0296, 0.4723], ["O", 0.0332, 0.3141, 0.5427], ["O", 0.9779, 0.0099, 0.83], ["O", 0.7174, 0.5693, 0.8099], ["O", 0.1404, 0.5471, 0.3328], ["O", 0.3878, 0.6741, 0.4472], ["O", 0.4062, 0.321, 0.6934], ["Y", 0.1023, 0.8111, 0.5639], ["O", 0.0047, 0.4271, 0.4451], ["O", 0.2632, 0.3261, 0.7972], ["Y", 0.3256, 0.7109, 0.6172], ["H", 0.4406, 0.3214, 0.3396], ["H", 0.144, 0.1786, 0.2748], ["H", 0.1026, 0.5866, 0.3082], ["H", 0.1659, 0.4201, 0.207], ["H", 0.3435, 0.0493, 0.9073], ["H", 0.4866, 0.9114, 0.8979], ["H", 0.1719, 0.5453, 0.9172], ["H", 0.6663, 0.1417, 0.8891]]}, "definitions": "The barrier for holes is the channel's valence edge less the insulator's, and that for electrons is the insulator's conduction edge less the channel's. By our own rule, the glass's valence edge passes over one filled level for every 20 anions, which in oxides usually puts it 0.2 to 0.7 eV under the highest, and with nitrogen can put it further. Its conduction edge passes over up to as many empty levels that are spread over fewer than ten atoms.", "notes_on_the_results": {"caveats": ["Half or more of this design's stacks partly crystallised, so its mean barriers aren't those of a wholly amorphous insulator."]}, "run_times": ["r²SCAN and HSE06 on the channel in our DFT code, 2 runs (3 to 12 atoms): 8 to 30 s each on 16 vCPUs (AMD EPYC, Intel Xeon).", "melt, quench and vibrations of the glass with PET-MAD, 6 runs (100 atoms): 1,886 to 2,289 s each on 4 vCPUs (AMD EPYC).", "r²SCAN relaxation of the glass in our DFT code, 6 runs (100 atoms): 121 to 597 s each on 16 vCPUs (AMD EPYC, Intel Xeon).", "levels of the glass in our DFT code, once with HSE06 and twice with dielectric-dependent PBE0, 6 runs (100 atoms): 239 to 420 s each on 16 vCPUs (AMD EPYC, Intel Xeon).", "melt and quench of the film with PET-MAD, 16 runs (112 atoms): 1,310 to 2,266 s each on 4 vCPUs (AMD EPYC).", "relaxation of the sheet on the film with PET-MAD and D3, 16 runs (148 atoms): 244 to 1,147 s each on 4 vCPUs (AMD EPYC, Intel Xeon).", "r²SCAN+rVV10 relaxation of the stack in our DFT code, 16 runs (148 atoms): 97 to 391 s each on 16 vCPUs (AMD EPYC, Intel Xeon)."]}